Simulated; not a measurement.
{"formula": "YBiO4", "space_group": "P2/c", "property": "surface energy and band edges", "of": {"face": "(0 0 1)", "termination": "half a plane of O, with half a plane of O at 0.24 Å, O at 0.51 Å and YBi at 1.48 Å beneath it as cut"}, "method": {"name": "r²SCAN on a slab, with HSE06 for the band edges that are marked so", "program": "dft", "known_error": "In our tests on ten faces, ionisation energies were on average 0.4 eV off in HSE06 and 0.8 in r²SCAN, and up to 1.1 and 1.7 too low (MgO), and seven faces' affinities 0.3 and 0.4 eV off on average, and up to 0.9 and 1.2; the surface energy is untested."}, "notes": ["The band edges are the crystal's own, and leave out the face's states in the gap.", "The cut isn't flat, but goes round some atoms.", "The cut breaks 13.8 Y–O (2.30 to 2.47 Å) and 6.9 Bi–O (2.08 to 2.39 Å) bonds per nm², for the two new faces together.", "The slab is bare and stoichiometric. A learned potential (PET-OMat) chose its cut and starting positions, from which r²SCAN relaxed it, with its middle held. A reconstruction may have been missed.", "The remaining notes are on the crystal's structure and ground state.", "The gap in r²SCAN is typically 20 to 30% too narrow, by our tests."], "caution": "Some of these results are doubtful; see the notes after them.", "structure": {"cell": {"a": 5.251, "b": 5.509, "c": 5.469, "beta": 94.39}, "sites": [["Y", "2e", 0, 0.2341, 0.25], ["Bi", "2f", 0.5, 0.7147, 0.25], ["O", "4g", 0.2442, 0.0593, 0.5709], ["O", "4g", 0.2529, 0.4508, 0.9779]], "relaxed_in": "r²SCAN", "starting_structure": "a calculated one, made by putting other elements into a structure from the Materials Project or the Crystallography Open Database and relaxing it with the learned potential PET-OMat", "slab": {"atoms": 72, "thickness_A": 16.4, "surface_cell": {"a": 5.25, "b": 11.02, "gamma": 90.0}}}, "values": {"surface_energy_J_per_m2": 1.32, "ionisation_energy_eV": 7.91, "electron_affinity_eV": 6.74, "ionisation_energy_hse06_eV": 8.73, "electron_affinity_hse06_eV": 6.57, "gap_at_face_eV": 1.06, "filled_surface_states_above_valence_top_eV": 0.12, "tensile_surface_stress_averaged_over_directions_N_per_m": 1.1, "outer_atoms_move_out_from_slab_middle_A": {"O": -0.4}}, "ground_state": {"method": "r²SCAN", "program": "dft", "energy_above_hull_meV_per_atom": 0, "magnetic_order": "none"}, "notes_on_the_results": {"notes": ["The surface stress isn't converged with thickness: a thinner slab gives 0.6 N/m.", "The values leave out spin–orbit coupling, which takes the crystal's gap from 1.18 to 1.21 eV, and can move both band edges.", "Another cut of this face gives 1.46 J/m²."]}, "run_times": {"this_property": ["The learned potential PET-OMat, first guess at the structure, which DFT may not use (12 atoms): 10 s on 4 vCPUs (AMD EPYC).", "The learned potential PET-OMat, screening and relaxations of candidate slabs, 3 runs (at most 128 atoms): from 59 s (1 face) to 5.7 min (12 faces) on 16 vCPUs, summing to 8.2 min.", "r²SCAN relaxation in a fixed cell, 8 runs (cell with vacuum): from 12 s (24 atoms, 12 k-points, 7 steps) to 54 s (72 atoms, 8 k-points, 7 steps) on 16 vCPUs (AMD EPYC), summing to 4.3 min.", "r²SCAN single point, 9 runs (cell with vacuum): from 9 s (36 atoms, 16 k-points) to 44 s (72 atoms, 16 k-points) on 16 vCPUs (AMD EPYC), summing to 3.4 min.", "r²SCAN single point, 6 runs: from 10 s (12 atoms, 80 k-points) to 21 s (24 atoms, 12 k-points, cell with vacuum) on 4 vCPUs (AMD EPYC), summing to 94 s.", "r²SCAN single point, 2 runs (12 atoms): 10 s (80 k-points) and 24 s (192 k-points) on 4 vCPUs (Intel Xeon).", "r²SCAN single point with band energies, 4 runs (cell with vacuum): from 26 s (36 atoms, 16 k-points, bands at 38 k-points) to 80 s (72 atoms, 16 k-points, bands at 20 k-points) on 16 vCPUs (AMD EPYC), summing to 3.5 min.", "r²SCAN single point with band energies, 2 runs (12 atoms, bands at 1 k-point): 7 s (54 k-points) and 10 s (90 k-points) on 4 vCPUs (AMD EPYC).", "HSE06 single point with band energies (12 atoms, 90 k-points, bands at 1 k-point): 16 s on 16 vCPUs (AMD EPYC).", "HSE06 single point, 4 runs (cell with vacuum): from 25 s (24 atoms, 9 k-points) to 1.9 min (48 atoms, 9 k-points) on 16 vCPUs (AMD EPYC), summing to 4.5 min.", "Together these used 6.6 vCPU-hours.", "These runs were for 4 cuts of its faces together."]}}